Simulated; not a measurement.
{"formula": "K2NaIrF6", "space_group": "Fm-3m", "property": "electric field gradients and quadrupole couplings", "method": {"name": "r²SCAN", "program": "dft", "known_error": "In our tests on 74 crystals, 83 quadrupole couplings of various elements lay typically 10% from the measured ones, and within 25% four times in five, though small ones can be far off."}, "notes": ["The gradients are for atoms at rest. Vzz is the tensor's principal value of largest size.", "Spin–orbit coupling is left out, which can move the gradients at and beside Ir. In our tests it moved some heavy elements' by next to nothing, and Bi's in Bi₂Se₃ by over half.", "The remaining notes are on the crystal's structure and ground state.", "In our tests on compounds of Rh, Ir, Pd, Pt or Au with oxygen or a halogen, the gap in r²SCAN was typically 30 to 50% narrower than HSE06's, which may itself be too wide.", "With spin–orbit coupling a gap in r²SCAN is usually too narrow, so it needn't be nearer the real one than the gap without."], "structure": {"cell": {"a": 8.38}, "sites": [["K", "8c", 0.25, 0.25, 0.25], ["Na", "4a", 0, 0, 0], ["Ir", "4b", 0.5, 0.5, 0.5], ["F", "24e", 0.2605, 0, 0]], "relaxed_in": "r²SCAN", "starting_structure": "a calculated one from the Materials Project"}, "values": {"sites": {"K": {"Vzz_1e21_V_per_m2": 0.0}, "Na": {"Vzz_1e21_V_per_m2": 0.0}, "Ir": {"Vzz_1e21_V_per_m2": 0.0}, "F": {"Vzz_1e21_V_per_m2": 14.3, "asymmetry": 0.0, "Vzz_axis": "along ⟨100⟩ (along its bonds to Ir and Na)"}}}, "ground_state": {"method": "r²SCAN", "program": "dft", "energy_above_hull_meV_per_atom": 0, "magnetic_order": "none"}, "notes_on_the_results": {"notes": ["Among the atoms of F, Vzz lies along 3 different directions.", "By Löwdin's projections, F's p orbital along the axis of Vzz holds 1.75 electrons, and the two across it 1.97 each on average. These counts move charge from anions to cations, so they compare only between sites with like neighbours, and to about 0.03 electron. In our tests such counts followed large changes of a gradient, but not always those of about 10%."]}, "run_times": {"this_property": ["r²SCAN single point with electric field gradients (10 atoms, 7×7×7 k-mesh): 4 s on 4 vCPUs (AMD EPYC).", "r²SCAN single point (10 atoms, 7×7×7 k-mesh): 4 s on 4 vCPUs (AMD EPYC).", "Together these used 32 vCPU-seconds."]}}